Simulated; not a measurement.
{"formula": "Mn3Co4Ge", "space_group": "I4/mmm", "property": "surface energy and work function", "of": {"face": "(1 1 4)", "termination": "Mn3Co4Ge, with Mn3Co4Ge at 2.01 Å beneath it as cut"}, "method": {"name": "r²SCAN on a slab", "program": "dft", "known_error": "In our r²SCAN tests on four faces of Fe and Ni, work functions were 0.25 to 1.0 eV too low, and Fe's mean surface energy matched measurement; other magnets' are untested."}, "notes": ["The slab was started in the crystal's magnetic order, and no other was tried at the face.", "The surface stress is rough: in our test on one face of a metal, it went from 0.8 to 1.9 N/m with the mesh and the thickness.", "The moments are sizes, for each element's outermost atoms, however deep those lie. Each is within a sphere whose radius is about 0.4 of its atom's shortest bond, so a change in that bond at the face changes the value by that alone.", "The slab is bare and stoichiometric. A learned potential (PET-OMat) chose its cut and starting positions, from which r²SCAN relaxed it. A reconstruction may have been missed, and no other thickness was tried.", "The remaining notes are on the crystal's structure and ground state.", "r²SCAN puts the magnetic metals Cr, Fe and Co too low in energy beside many of their compounds, so one that has been made can seem unstable, most of all where that element is among its competing phases.", "r²SCAN can give a metal moments that are too large, or that the real one lacks, and can choose the wrong order.", "r²SCAN's large moments on Mn made several metals' volumes over 5% too large in our tests."], "structure": {"cell": {"a": 4.016, "c": 11.394}, "sites": [["Mn", "2a", 0, 0, 0], ["Mn", "4e", 0, 0, 0.251], ["Co", "8g", 0, 0.5, 0.1255], ["Ge", "2b", 0, 0, 0.5]], "relaxed_in": "r²SCAN", "starting_structure": "a calculated one from the Alexandria database", "slab": {"atoms": 48, "thickness_A": 12.1, "surface_cell": {"a": 5.68, "b": 8.53, "gamma": 70.6}}}, "values": {"surface_energy_J_per_m2": 2.23, "work_function_eV": 4.43, "tensile_surface_stress_averaged_over_directions_N_per_m": -0.7, "outer_atoms_move_out_from_slab_middle_A": {"Co": 0.06, "Mn": -0.02, "Ge": -0.08}, "moment_within_spheres_of_topmost_atoms_μB": {"Co": 1.65, "Mn": 3.58}, "their_moment_within_spheres_in_the_crystal_μB": {"Co": 1.08, "Mn": 3.08}}, "ground_state": {"method": "r²SCAN", "program": "dft", "energy_above_hull_meV_per_atom": 37, "magnetic_order": "ferromagnetic"}, "notes_on_the_results": {"notes": ["The cut breaks 26.3 Mn–Co (2.45 to 2.47 Å), 17.5 Co–Co (2.84 to 2.86 Å), 8.8 Co–Ge (2.47 Å), 8.8 Mn–Ge (2.84 Å) and 8.8 Mn–Mn (2.84 to 2.86 Å) bonds per nm², for the two new faces together."]}, "run_times": {"this_property": ["The learned potential PET-OMat, first guess at the structure, which DFT may not use (8 atoms): 9 s on 4 vCPUs (AMD EPYC).", "The learned potential PET-OMat, screening and relaxations of candidate slabs, 3 runs (at most 96 atoms): from 45 s (1 face) to 1.9 min (14 faces) on 16 vCPUs, summing to 3.7 min.", "r²SCAN relaxation in a fixed cell (48 atoms, 49 k-points, spin-polarised, cell with vacuum, 6 steps): 2.9 min on 16 vCPUs (AMD EPYC).", "r²SCAN single point, 2 runs (spin-polarised): 8 s (48 atoms, 100 k-points, cell with vacuum) and 10 s (8 atoms, 3,300 k-points) on one H100 GPU.", "r²SCAN single point (8 atoms, 2,352 k-points, spin-polarised): 3.0 min on 4 vCPUs (Intel Xeon).", "r²SCAN relaxation in a fixed cell, 4 runs (spin-polarised, cell with vacuum): from 40 s (16 atoms, 81 k-points, 7 steps) to 11 min (48 atoms, 30 k-points, 9 steps) on 16 vCPUs (AMD EPYC), summing to 20 min.", "r²SCAN single point, 7 runs (spin-polarised): from 32 s (16 atoms, 196 k-points, cell with vacuum) to 6.2 min (48 atoms, 63 k-points, cell with vacuum) on 16 vCPUs (AMD EPYC), summing to 17 min.", "Together these used 12 vCPU-hours and 18 s of an H100.", "These runs were for 5 cuts of its faces together."]}}